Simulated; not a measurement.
{"formula": "YZnIn", "space_group": "Imm2", "property": "orbital make-up of the electronic states", "method": {"name": "r²SCAN, with Löwdin's projections of the states", "program": "our DFT code", "known_error": "In our tests on 61 crystals, our DFT code and VASP agreed within 0.05 eV on a centre and 1 point on a share nine times in ten, but another choice of orbitals often changes a share by 10 to 60% of itself, and typically moves a centre by 0.1 eV, or by 0.3 for an early metal's d and 0.7 for a metal's p."}, "notes": ["Our DFT code projects the states on free atoms' orbitals, made orthogonal by Löwdin's method, and our own script averages over energy, so counts and shares are approximate.", "A shell's centre is the mean energy of the middle 80% of its filled states, over all its element's atoms, and its marks are the means around their 10% and 90% points. Its count includes its share of the bonds, so a formally empty shell has one too.", "In our tests against measurement (in arXiv:1505.05245 and arXiv:2007.11150), r²SCAN put the d states of Zn and Cd 1.6 to 3.2 eV too high.", "Energies are from the Fermi level, and states are counted down to −17 eV. A shell may have gaps between its marks, so its centre is a mean and needn't be a level. Weight in a distant band can pull a mark far out, and the centre too.", "Densities of states are of both spins, and are converged to about 5%, except beside narrow peaks and in dips. Those at the Fermi level are averaged over about 0.1 eV, so beside a steep edge they take in its tail.", "The rest of the states lies in shells that aren't named, such as most elements' outer s, or in no orbital, as between the atoms. Most metals' empty p shells aren't projected on, so their neighbours' counts and shares take in part of that weight.", "The d shell of Y is wide enough to take in part of the neighbours' states, so its weight in the filled states and at the Fermi level can be too high.", "These states are calculated without spin–orbit coupling, which would split In 5p."], "caution": "The crystal's structure or ground state is in some doubt; see the notes after the results.", "values": {"filled_shells": {"Y 4d": {"electrons_per_atom": 2.3, "centre_eV": -2.13, "lower_mark_eV": -6.1, "upper_mark_eV": -0.4}, "Zn 3d": {"electrons_per_atom": 9.9, "centre_eV": -7.55, "lower_mark_eV": -7.7, "upper_mark_eV": -7.3}, "In 5s": {"electrons_per_atom": 1.2, "centre_eV": -6.19, "lower_mark_eV": -8.2, "upper_mark_eV": -2.9}, "In 5p": {"electrons_per_atom": 2.8, "centre_eV": -2.46, "lower_mark_eV": -5.9, "upper_mark_eV": -0.9}}, "states_at_the_fermi_level_per_eV_per_atom": 0.46, "mean_states_per_eV_per_atom_in_ranges_from_the_fermi_level": {"−1.5 to 0 eV": 0.51, "−0.3 to 0 eV": 0.29, "0 to 0.3 eV": 0.64, "0 to 1.5 eV": 0.42}, "shares_at_the_fermi_level_percent": {"Y 4d": 72, "In 5p": 13, "In 5s": 1, "Zn 3d": 1, "the rest": 13}, "states_at_the_fermi_level_per_eV_per_atom_of_its_element": {"Y 4d": 0.99, "Zn 3d": 0.012, "In 5s": 0.013, "In 5p": 0.18}}, "structure": {"cell": {"a": 4.62, "b": 7.274, "c": 8.103}, "sites": [["Y", "2a", 0, 0, 0], ["Y", "2b", 0, 0.5, 0.0152], ["Zn", "4d", 0, 0.2018, 0.6761], ["In", "4d", 0, 0.2249, 0.338]], "relaxed_in": "r²SCAN", "starting_structure": "a calculated one from the Open Quantum Materials Database"}, "ground_state": {"method": "r²SCAN", "program": "our DFT code", "energy_above_hull_meV_per_atom": 44, "magnetic_order": "none"}, "notes_on_the_results": {"notes": ["Within 1.5 eV of the Fermi level the density of states, per eV and atom and averaged over about 0.1 eV, is highest (0.82) at the lower end of that range. Within 1.5 eV of the Fermi level it is lowest (0.22) at +0.55 eV.", "The remaining notes are on the crystal's structure and ground state.", "The crystal lies 44 meV per atom above another structure of this formula, one built by analogy with a form of ErZnGa, in space group P6_3mc."]}, "run_times": {"this_property": ["Our DFT code, r²SCAN single point with density of states (6 atoms, 9×9×9 k-mesh, 16×16×16 k-mesh for the density of states): 87 s on 16 vCPUs (Intel Xeon)."]}}